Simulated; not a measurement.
{"formula": "CuMn2F9", "space_group": "C2/m", "property": "relaxed structure and formation energy", "method": {"name": "r²SCAN+U (U = 3 eV on Cu and 1.7 eV on Mn)", "program": "dft", "known_error": "On oxides, oxysalts and halides of mono- and divalent Cu in our tests, each left out of the fit of its elements' energies, it missed measured formation enthalpies by 0.02 eV per atom on average. Its competing phases and elements may have used one too. Put on one zero, their energies agreed within 0.13 meV per atom in nine of ten, but about one magnetic run in fifty ended in another state."}, "notes": ["A learned potential took the relaxation's first steps, and DFT finished it. No distortion of lower symmetry was looked for, except any that an order of spins or orbitals brings, so the crystal may be unstable against one.", "The hull is built from a list of measured and predicted phases of these elements, in the same method. Most of those were relaxed by a learned potential and then loosely by DFT, which in a few left the potential's cell as it was.", "The energies of the metals with a U, and of O₂, F₂ and Cl₂, each have a shift that is fitted to measured formation enthalpies.", "In our tests on fluorides of Cr and Co, the method favoured the metal's higher valence by about 0.2 eV per metal atom, which bears on the energy above the hull.", "A label such as F1 counts that element's sites, in the structure's order.", "The formation energy is relative to Cu's fitted energy, Mn's fitted energy and F₂'s fitted energy.", "Our list of phases has no other structure of this formula, so none was compared.", "r²SCAN+U can choose the wrong magnetic order, or give one to a crystal that really has none.", "With a U, an order of the d orbitals can distort a crystal far more than it really does."], "caution": "Some of these results are doubtful; see the notes after them.", "structure": {"cell": {"a": 9.316, "b": 5.37, "c": 6.61, "beta": 91}, "sites": [["Cu", "2a", 0, 0, 0], ["Mn", "4i", 0.3288, 0, 0.3323], ["F", "2d", 0, 0.5, 0.5], ["F", "4f", 0.25, 0.25, 0.5], ["F", "4i", 0.1515, 0, 0.1876], ["F", "8j", 0.0995, 0.2619, 0.8267]], "relaxed_in": "r²SCAN+U (U = 3 eV on Cu and 1.7 eV on Mn)", "before_relaxation": {"source": "a calculated one, made by putting other elements into a structure from the Materials Project or the Crystallography Open Database and relaxing it with the learned potential PET-OMat", "space_group": "P-3m1", "cell": {"a": 5.45, "c": 6.688}, "sites": [["Cu", "1a", 0, 0, 0], ["Mn", "2d", "1/3", "2/3", 0.3301], ["F", "3f", 0.5, 0, 0.5], ["F", "6i", 0.169, 0.831, 0.1711]]}}, "values": {"formation_energy_eV_per_atom": -2.393, "energy_above_hull_meV_per_atom": 54, "band_gap_eV": 0.0, "states_at_fermi_level_per_eV_per_atom": 0.008, "unenhanced_sommerfeld_coefficient_mJ_per_K2_per_mol_of_atoms": 0.02, "density_g_per_cm3": 3.46, "volume_Å3_per_atom": 13.78, "magnetic_order": "ferrimagnetic", "kind_of_order_is_decided_in_this_method": false, "net_moment_μB_per_formula_unit": 6.0, "dimensions_of_bonding": 3, "is_polar": false, "nearest_neighbours_Å": {"Mn–F": 1.79, "Cu–F": 1.86}, "neighbours": {"Cu": "6 F (2 at 1.86 and 4 at 2.05 Å) [CuF₆ octahedron, angles 87 to 93°]", "Mn": "6 F at 1.79 to 1.93 Å [MnF₆ octahedron]", "F1": "2 Mn at 1.93 Å (180° apart)", "F2": "2 Mn at 1.90 Å (180° apart)", "F3": "1 Cu at 1.86 Å and 1 Mn at 1.89 Å (Cu–F–Mn 169°)", "F4": "1 Mn at 1.79 Å and 1 Cu at 2.05 Å (Mn–F–Cu 175°)"}, "shortest_distances_of_other_pairs_Å": {"Cu–Mn": 3.74, "Mn–Mn": 3.79}, "lowest_mixture_of_other_formulas": [{"formula": "CuMnF6", "space_group": "P-1", "share_of_atoms": 0.667, "formation_energy_eV_per_atom": -2.284, "structure_is_from": "OQMD"}, {"formula": "MnF3", "space_group": "C2/c", "share_of_atoms": 0.333, "formation_energy_eV_per_atom": -2.774, "structure_is_from": "the Materials Project"}], "energy_above_that_mixture_meV_per_atom": 54}, "notes_on_the_results": {"notes": ["The states at the Fermi level are averaged over about 0.1 eV. The mesh of k-points doesn't resolve so few, so they and the Sommerfeld coefficient are only rough.", "The crystal's relaxation began in space group P-3m1 with 12 atoms in the primitive cell, and didn't keep that symmetry.", "The magnetic order is undecided, since the lowest states are too close to rank with confidence.", "Occupations of the d shells' natural orbitals, out of 1 for each spin, with U = 3 eV on Cu and 1.7 eV on Mn: Cu, majority 0.99 × 4, 0.98 and minority 1.00, 0.99 × 2, 0.94, 0.21; Mn, majority 0.99 × 3, 0.69, 0.40 and minority 0.23, 0.19, 0.11, 0.09 × 2.", "The electrons with a U may settle in several states, and this is the lowest that a search found in this cell. The orbitals with a U have less symmetry than the starting structure, and the atoms were free to follow.", "Any gap is under 0.05 eV, as the valence and conduction bands touch or nearly do. They are at most 0.02 eV apart.", "The crystal comes out as a metal with its U, which suits insulators: a U favours moments, and an order of charges or orbitals that would open a gap can be missed."]}, "run_times": {"relaxation_and_ground_state": ["r²SCAN+U single point (12 atoms, 72 k-points, spin-polarised): 25 s on 4 vCPUs (AMD EPYC).", "r²SCAN+U single point (24 atoms, 72 k-points, spin-polarised, light settings): 19 s on 16 vCPUs (AMD EPYC).", "r²SCAN+U search for the lowest filling of the orbitals, 3 runs (12 atoms, 18 k-points, spin-polarised, light settings): 11 s to 2.7 min each on 4 vCPUs (AMD EPYC), summing to 3.4 min.", "r²SCAN+U single point, 13 runs (12 atoms): from 10 s (36 k-points, spin-polarised, light settings) to 2.0 min (144 k-points, spin-polarised, light settings) on 4 vCPUs (AMD EPYC), summing to 6.5 min.", "r²SCAN+U single point, 16 runs (spin-polarised): from 12 s (24 atoms, 72 k-points, light settings) to 74 s (24 atoms, 120 k-points) on 16 vCPUs, summing to 6.5 min.", "r²SCAN+U relaxation, 8 runs (spin-polarised): from 25 s (12 atoms, 240 k-points, 7 steps) to 55 s (24 atoms, 64 k-points, 7 steps) on 16 vCPUs (AMD EPYC), summing to 5.4 min.", "r²SCAN+U single point with band energies, 3 runs (12 atoms, 486 k-points, spin-polarised): from 21 s (bands at 37 k-points) to 29 s (bands at 323 k-points) on 16 vCPUs (AMD EPYC), summing to 73 s.", "Together these used 4.3 vCPU-hours."]}}